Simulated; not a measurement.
{"formula": "PdAu8Al6", "space_group": "R-3", "property": "electric field gradients and quadrupole couplings", "method": {"name": "r²SCAN", "program": "our DFT code", "known_error": "These runs use's own PAW data, which differ from the ground state's."}, "notes": ["The gradients are for atoms at rest. Vzz is the tensor's principal value of largest size. A coupling is the size of eQVzz/h, for the isotope's tabulated quadrupole moment Q (Stone, IAEA, INDC(NDS)-0833, 2021). A site's number counts its element's sites in the structure's order.", "Spin–orbit coupling is left out, which can move the gradients at and beside Au. In our tests it moved some heavy elements' by next to nothing, and Bi's in Bi₂Se₃ by over half."], "caution": "Some of these results are doubtful; see the notes after them.", "structure": {"cell": {"a": 7.43, "c": 16.157}, "sites": [["Pd", "3a", 0, 0, 0], ["Au", "6c", 0, 0, 0.3673], ["Au", "18f", -0.0205, 0.3444, 0.2145], ["Al", "18f", 0.028, 0.6749, 0.9486]], "relaxed_in": "r²SCAN", "starting_structure": "a calculated one from the Alexandria database"}, "values": {"sites": {"Pd": {"Vzz_1e21_V_per_m2": -2.37, "asymmetry": 0.0, "isotope": "105Pd", "quadrupole_coupling_size_MHz": 37.9, "highest_NQR_line_MHz": 11.4}, "Au1": {"Vzz_1e21_V_per_m2": 17.2, "asymmetry": 0.0, "Vzz_axis": "along c", "isotope": "197Au", "quadrupole_coupling_size_MHz": 228, "highest_NQR_line_MHz": 114}, "Au2": {"Vzz_1e21_V_per_m2": 10.1, "asymmetry": 0.82, "Vzz_axis": "at 62° to its shortest bond (to Al)", "isotope": "197Au", "quadrupole_coupling_size_MHz": 134, "highest_NQR_line_MHz": 74.1}, "Al": {"Vzz_1e21_V_per_m2": 1.17, "asymmetry": 0.19, "isotope": "27Al", "quadrupole_coupling_size_MHz": 4.15, "highest_NQR_line_MHz": 1.24}}}, "ground_state": {"method": "r²SCAN", "program": "our DFT code", "energy_above_hull_meV_per_atom": 49, "magnetic_order": "none"}, "notes_on_the_results": {"notes": ["By Löwdin's projections in our DFT code, Au1's d orbitals hold 9.60 electrons, and dxy + dx²−y² − (dxz + dyz)/2 − dz² is −0.10, with z along the axis of Vzz; Au2's d orbitals hold 9.64 electrons, and dxy + dx²−y² − (dxz + dyz)/2 − dz² is −0.04, with z along the axis of Vzz. These counts move charge from anions to cations, so they compare only between sites with like neighbours, and to about 0.03 electron. A positive imbalance makes Vzz more positive, but uneven p orbitals, which aren't counted, often outweigh it.", "The gradient at Pd is what is left of large parts that cancel. In our repeats of gradients over 0.3 × 10²¹ V/m² that passed our other checks, our DFT code's and VASP's sizes differed by over a quarter at 3 of 36 sites of Pd.", "The gradient at Au1 and Au2 is less sure than the known error says. Those of linear gold(I) were 11 to 38% too small, and those of square-planar gold(III) up to 1.9 mm/s off, most of all where the measured one is near zero.", "At Pd and Al, a coarser mesh of k-points may change the gradient by up to a quarter, or by 0.04 × 10²¹ V/m² where it is small.", "Where the asymmetry is near 1, Vzz's sign and axis say little.", "The remaining notes are on the crystal's structure and ground state.", "The crystal's relaxation moved far from the starting structure."]}, "run_times": {"this_property": ["Our DFT code, r²SCAN single point with electric field gradients (15 atoms, 784 k-points): 2.0 min on 4 vCPUs (Intel Xeon).", "Our DFT code, r²SCAN single point with electric field gradients on a coarser k-mesh as a check (15 atoms, 7×7×7 k-mesh): 50 s on 4 vCPUs (Intel Xeon).", "Our DFT code, r²SCAN single point (15 atoms, 7×7×7 k-mesh): 15 s on 16 vCPUs (AMD EPYC).", "Together these used 15 vCPU-minutes."]}}